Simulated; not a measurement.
{"formula": "CePd2P2", "space_group": "I4/mmm", "property": "optical response and colour of a metal", "method": {"name": "r²SCAN", "program": "dft", "known_error": "In our tests on 21 metals, its reflectance near 633 nm missed the measured one by 4 percentage points in the median, but by 19 to 28 in copper, TiN and AuAl₂, and in an earlier test by 38 in VN."}, "notes": ["The spectrum is that of independent particles, without local fields or spin–orbit coupling. The free electrons' damping isn't calculated, but taken as 0.1 eV. The transitions between bands are smeared by 0.1 eV, and their lifetimes, which would smooth peaks and dips, are left out.", "A reflectance is a flat surface's at normal incidence, and the colour is that of its mirror reflection in daylight. They and ε are means over polarisations. The film is free-standing and has that mean ε, and the sunlight is AM1.5G. The sphere is far smaller than the wavelength, and a value for a range is a mean over photon energy.", "These are the figures of the magnetic order that is given, and can change much with that order. The plasma energy and colour can be far off if the moments are false. Correlation, which makes the electrons of a narrow f band heavier, is left out, so the real plasma energies are probably lower. r²SCAN misplaces the f levels of Ce, so the transitions from or to them are unreliable.", "The lowest plasmon is taken as the first energy at which ε₁ rises through zero with an ε₂ under 2, or under 5 if that zero is sharp. The strongest peak of energy loss can lie far higher. Over 8 eV ε₁ often grazes zero, so the plasmon can be many eV wide, and another zero could have counted. Its energy hasn't been tested against measurement.", "The remaining notes are on the crystal's structure and ground state.", "r²SCAN leaves the 4f electron of trivalent Ce at the Fermi level, which can make an insulator a metal. A partly filled 4f shell has several states in r²SCAN, and a calculation can end in one that is up to 0.1 eV per atom above the lowest.", "r²SCAN can give a metal moments that are too large, or that the real one lacks, and can choose the wrong order."], "caution": "The crystal's structure or ground state is in some doubt; see the notes after the results.", "structure": {"cell": {"a": 4.13, "c": 10.057}, "sites": [["Ce", "2a", 0, 0, 0], ["Pd", "4d", 0, 0.5, 0.25], ["P", "4e", 0, 0, 0.3884]], "relaxed_in": "r²SCAN", "starting_structure": "a calculated one from the Materials Project"}, "values": {"unscreened_plasma_energy_of_free_electrons_eV": 3.83, "least_unscreened_plasma_energy_over_polarisations_eV": 3.69, "polarisation_of_plasmon_and_onset": "none, as they are those of the mean ε", "lowest_plasmon_eV": 16.24, "interband_onset_eV": null, "reflectance_percent": {"450 nm": 40, "550 nm": 50, "633 nm": 49, "650 nm": 50}, "permittivity_at_633_nm": {"ε1": 0.99, "ε2": 16}, "interband_ε2": {"0.5 eV": 16, "0.75 eV": 22, "1 eV": 28, "1.25 eV": 26, "1.5 eV": 21, "2 eV": 15, "3 eV": 10, "5 eV": 7.8}, "colour_CIELAB": {"L*": 75, "a*": -3, "b*": 9, "C*": 10}, "sunlight_absorbed_by_an_opaque_piece_percent": 50, "daylight_through_a_10_nm_film_percent": 31, "width_of_hyperbolic_range_eV": 0.0, "absorption_of_a_small_sphere_in_water_um2_per_um3": {"400 to 700 nm": 17, "700 to 1350 nm": 6.0}, "mean_interband_ε2_from_800_to_2500_nm": 24}, "ground_state": {"method": "r²SCAN", "program": "dft", "energy_above_hull_meV_per_atom": 9, "magnetic_order": "ferromagnetic", "kind_of_order_is_decided_in_this_method": false}, "notes_on_the_results": {"notes": ["The free electrons' plasma energy is 3.83 eV (3.7 across c and 4.1 along c). The mean ε₁ first rises through zero at 0.66 eV, but with an ε₂ of 26 that is too damped to count as a plasmon. The lowest zero that is sharp, or has little loss, is the plasmon at 16.24 eV.", "Up to 8 eV, the mean ε₂ of the transitions between bands has local peaks of 28 at 1.1 eV and 9.0 at 7.4 eV. It is already over 1 at 0.3 eV, the lowest energy that is looked at, so no onset is given. A clear window, in which it stays under 1 just above the plasmon, is looked for only where the plasmon lies under 5 eV.", "At 633 nm, by axis, ε is 6.5 + 13i across c and −10 + 21i along c. Depending on the polarisation, it reflects 41% across c and 65% along c, a contrast of 24 points.", "The absorption of a small sphere of it in water has no strong, clear peak between 0.5 and 5 eV, but rises to 46 μm² per μm³ by 5 eV. The sphere's plasmon needs ε₁ near −3.5 and a small ε₂.", "From 1.30 eV to 2.95 eV, ε₁ is negative for one polarisation and positive for another, and that is the widest of several such stretches. But to count as hyperbolic it has to be larger in size than ε₂ in both, and no such range is 0.05 eV wide. Within that stretch it comes nearest at 2.14 eV, where ε is 7.0 + 14i across c and −8.7 + 17i along c.", "The remaining notes are on the crystal's structure and ground state.", "The magnetic order is undecided, since the lowest states are too close to rank with confidence."]}, "run_times": {"this_property": ["r²SCAN single point with independent-particle optics (5 atoms, 1,152 k-points, 49 empty bands, k·p interpolation between the k-points, spin-polarised): 19 min on 4 vCPUs (Intel Xeon)."]}}